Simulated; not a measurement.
{"formula": "TiN", "space_group": "Fm-3m", "property": "the elastic constants, and the bulk, shear and Young's moduli", "method": {"name": "small strains, starting from the crystal as relaxed in r²SCAN+D4", "program": "our DFT code", "run_in": "r²SCAN+D4", "as_run": ["Our DFT code strained the relaxed crystal, in r²SCAN+D4."], "in_general": "The cell is strained slightly along each independent direction, its atoms are relaxed, and the elastic constants are read from the stresses, in the ground state's own method and magnetic order. The moduli are Hill's means for a dense polycrystal at 0 K. They say how a perfect crystal gives at first, and nothing of when it yields or breaks. Our DFT code, VASP or ABINIT gives the forces and stresses, and our own scripts fit the constants to them. Outside our DFT code they also relax the atoms, and they correct VASP's stress for its cutoff."}, "notes": ["Our DFT code strained the relaxed crystal, in r²SCAN+D4."], "structure": {"cell": {"a": 4.22}, "sites": [["Ti", "4a", 0, 0, 0], ["N", "4b", 0.5, 0.5, 0.5]], "relaxed_in": "r²SCAN+D4", "starting_structure": "a measured one from the Crystallography Open Database"}, "values": {"bulk_modulus_in_GPa": 301, "shear_modulus_in_GPa": 208, "Young's_modulus_in_GPa": 507}, "notes_on_the_results": {"notes": ["Elastic constants in GPa (atoms relaxed under strains of about 2%): C₁₁ = 637, C₁₂ = 133, C₄₄ = 183.", "A polycrystal, by Hill's mean: bulk modulus 301 GPa, shear modulus 208 GPa, Young's modulus 507 GPa, Poisson's ratio 0.22.", "A scan of these strained cells with the program dftd4 found no sharp step in D4."]}, "run_times": {"this_calculation": ["Our DFT code, r²SCAN+D4 relaxation in a fixed cell for the elastic constants, 2 runs (2 atoms, 27×27×27 k-mesh, 1 step): 7 s each on 16 vCPUs (Intel Xeon).", "Our DFT code, r²SCAN+D4 relaxation in a fixed cell for the elastic constants (2 atoms, 27×27×27 k-mesh, 1 step): 8 s on 4 vCPUs (Intel Xeon).", "dftd4, D4 dispersion coefficients under strain (2 atoms): 1 s on 4 vCPUs (Intel Xeon).", "Together these used 4.3 vCPU-minutes."]}}